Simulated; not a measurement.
{"formula": "Sn2Ge2O7", "space_group": "P-1", "property": "orbital make-up of the electronic states", "method": {"name": "r²SCAN, with Löwdin's projections of the states", "program": "our DFT code", "known_error": "In our tests on 61 crystals, our DFT code and VASP agreed within 0.05 eV on a centre and 1 point on a share nine times in ten, but another choice of orbitals often changes a share by 10 to 60% of itself, and typically moves a centre by 0.1 eV, or by 0.3 for an early metal's d and 0.7 for a metal's p."}, "notes": ["Our DFT code projects the states on free atoms' orbitals, made orthogonal by Löwdin's method, and our own script averages over energy, so counts and shares are approximate.", "A shell's centre is the mean energy of the middle 80% of its filled states, over all its element's atoms, and its marks are the means around their 10% and 90% points. Its count includes its share of the bonds, so a formally empty shell has one too.", "What a shell has below the lowest energy that is counted, as in the 2s bands of N, O and F, is left out, so its count can be short.", "Energies are from the valence-band top, and states are counted down to −12 eV, or −17 for Sn 5s and Ge 4s. A shell may have gaps between its marks, so its centre is a mean and needn't be a level. Weight in a distant band can pull a mark far out, and the centre too.", "The shares of the highest filled and the lowest empty state are means over any states that are degenerate with them. Those within 0.3 eV can differ, since a flatter band nearby can outweigh that state.", "The rest of the states lies in shells that aren't named, such as most elements' outer s, or in no orbital, as between the atoms.", "These states are calculated without spin–orbit coupling, which would split Sn 5p.", "The remaining notes are on the crystal's structure and ground state.", "The gap in r²SCAN is typically 20 to 30% too narrow, by our tests."], "values": {"filled_shells": {"Sn 5s": {"electrons_per_atom": 1.2, "centre_eV": -4.82, "lower_mark_eV": -9.0, "upper_mark_eV": -0.1}, "Sn 5p": {"electrons_per_atom": 0.9, "centre_eV": -4.65, "lower_mark_eV": -7.3, "upper_mark_eV": -1.3}, "Ge 4s": {"electrons_per_atom": 0.5, "centre_eV": -8.71, "lower_mark_eV": -10.0, "upper_mark_eV": -5.9}, "Ge 4p": {"electrons_per_atom": 1.0, "centre_eV": -5.52, "lower_mark_eV": -7.5, "upper_mark_eV": -3.4}, "O 2p": {"electrons_per_atom": 5.0, "centre_eV": -3.94, "lower_mark_eV": -7.5, "upper_mark_eV": -2.0}}, "shares_within_0.3_eV_of_the_valence_band_top_percent": {"O 2p": 45, "Sn 5s": 40, "Sn 5p": 11, "Ge 4p": 1, "the rest": 3}, "shares_within_0.3_eV_of_the_conduction_band_bottom_percent": {"Sn 5s": 26, "O 2p": 22, "Ge 4s": 18, "Sn 5p": 13, "Ge 4p": 3, "the rest": 17}, "shares_of_the_highest_filled_state_percent": {"O 2p": 45, "Sn 5s": 40, "Sn 5p": 11, "Ge 4p": 1, "the rest": 3}, "shares_of_the_lowest_empty_state_percent": {"Sn 5s": 30, "O 2p": 23, "Ge 4s": 21, "Sn 5p": 8, "Ge 4p": 3, "the rest": 15}}, "structure": {"cell": {"a": 6.834, "b": 6.854, "c": 13.157, "alpha": 80.64, "beta": 83.79, "gamma": 81.94}, "sites": [["Sn", "2i", 0.0761, 0.1871, 0.1388], ["Sn", "2i", 0.1417, 0.4125, 0.347], ["Sn", "2i", 0.3407, 0.259, 0.642], ["Sn", "2i", 0.4325, 0.7446, 0.1304], ["Ge", "2i", 0.064, 0.2904, 0.8728], ["Ge", "2i", 0.1432, 0.8919, 0.3693], ["Ge", "2i", 0.3527, 0.7721, 0.5761], ["Ge", "2i", 0.4402, 0.7947, 0.8014], ["O", "2i", 0.0534, 0.4753, 0.1817], ["O", "2i", 0.0439, 0.2541, 0.6334], ["O", "2i", 0.0781, 0.1284, 0.2992], ["O", "2i", 0.0977, 0.8812, 0.138], ["O", "2i", 0.1455, 0.2893, 0.9917], ["O", "2i", 0.1877, 0.9234, 0.4944], ["O", "2i", 0.2182, 0.7833, 0.8763], ["O", "2i", 0.2498, 0.5583, 0.6293], ["O", "2i", 0.2898, 0.23, 0.7979], ["O", "2i", 0.3661, 0.7669, 0.3153], ["O", "2i", 0.3899, 0.0903, 0.1443], ["O", "2i", 0.3807, 0.9309, 0.67], ["O", "2i", 0.4177, 0.2679, 0.4918], ["O", "2i", 0.4351, 0.4212, 0.2391]], "relaxed_in": "r²SCAN", "starting_structure": "a calculated one from the Materials Project"}, "ground_state": {"method": "r²SCAN", "program": "our DFT code", "energy_above_hull_meV_per_atom": 88, "magnetic_order": "none"}, "run_times": {"this_property": ["Our DFT code, r²SCAN single point with density of states (44 atoms, 48 k-points, 405-point k-mesh for the density of states): 4.8 min on 16 vCPUs (AMD EPYC)."]}}